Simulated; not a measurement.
{"formula": "In3AsSe3", "space_group": "Pmn2_1", "property": "Seebeck coefficient against doping and temperature", "of": {"carriers": "holes"}, "method": {"name": "Boltzmann equation at a constant relaxation time, on HSE06's bands with spin–orbit coupling, as our own script fitted them to its levels and r²SCAN's", "program": "The DFT code and BoltzTraP2 26.3.1", "known_error": "In our tests on 16 doped crystals with gaps under 1 eV in r²SCAN, it missed 66 measured coefficients by 20 μV/K in the median, and nine in ten by under 70. Our checks add no k-points between the lines that a note describes, so a value can occasionally be off by several times what they show, above all where many bands cross near an edge, as in a supercell."}, "notes": ["Each mass is that of one parabolic band with as many holes and the same conductivity or Seebeck coefficient.", "While one sign of carrier conducts, the coefficient depends on how the relaxation time changes with energy, and not on its length. The second set of values has scattering in proportion to the density of states, which in doped crystals missed measurements by more, nearly always falling short, and sometimes had the wrong sign.", "The highest power factor is sought among the dopings of 10¹⁷ to 10²¹ per cm³ that give the coefficient the carriers' own sign, and leave the Fermi level within 0.5 eV of the gap.", "Doping only moves the Fermi level in the static crystal's bands, which is crude at 10²¹ per cm³. Phonon drag and polarons are left out, and whether the crystal can be so doped or so heated isn't calculated."], "caution": "Some of these results are doubtful; see the notes after them.", "structure": {"cell": {"a": 4.159, "b": 16.59, "c": 5.913}, "sites": [["In", "2a", 0, 0.0657, 0], ["In", "2a", 0, 0.3004, 0.0016], ["In", "2a", 0, 0.566, 0.0095], ["As", "2a", 0, 0.433, 0.2455], ["Se", "2a", 0, 0.1826, 0.2727], ["Se", "2a", 0, 0.7041, 0.2231], ["Se", "2a", 0, 0.9282, 0.2207]], "relaxed_in": "r²SCAN+rVV10", "starting_structure": "a calculated one from the Alexandria database"}, "values": {"net_doping_per_cm3": [1e+18, 1e+19, 1e+20, 1e+21], "seebeck_coefficient_microvolt_per_K": {"300 K": [549, 351, 160, 31], "600 K": [621, 423, 228, 66], "900 K": [622, 467, 271, 98]}, "seebeck_coefficient_with_scattering_by_density_of_states_microvolt_per_K": {"300 K": [516, 319, 134, -3], "600 K": [587, 390, 195, 26], "900 K": [-118, 414, 233, 59]}, "seebeck_coefficient_by_axis_microvolt_per_K": {"a": {"300 K": [549, 351, 161, 34], "600 K": [623, 425, 230, 71], "900 K": [649, 470, 274, 100]}, "b": {"300 K": [null, null, null, null], "600 K": [null, null, null, null], "900 K": [null, null, null, null]}, "c": {"300 K": [548, 350, 159, 7], "600 K": [612, 413, 216, 33], "900 K": [557, 448, 252, 71]}}, "conductivity_over_relaxation_time_1e18_per_ohm_m_s": {"300 K": [0.032, 0.32, 3.0, 20], "600 K": [0.028, 0.27, 2.7, 19], "900 K": [0.025, 0.24, 2.3, 18]}, "conductivity_over_relaxation_time_by_axis_1e18_per_ohm_m_s": {"a": {"300 K": [0.079, 0.79, 7.6, 52], "600 K": [0.069, 0.69, 6.7, 50], "900 K": [0.061, 0.6, 5.9, 46]}, "b": {"300 K": [null, null, null, null], "600 K": [null, null, null, null], "900 K": [null, null, null, null]}, "c": {"300 K": [0.016, 0.16, 1.5, 8.3], "600 K": [0.013, 0.13, 1.3, 7.3], "900 K": [0.012, 0.11, 1.0, 6.5]}}, "undoped_seebeck_coefficient_microvolt_per_K": {"600 K": -637, "900 K": -436}, "undoped_seebeck_coefficient_with_scattering_by_density_of_states_microvolt_per_K": {"600 K": -827, "900 K": -544}, "undoped_seebeck_coefficient_by_axis_microvolt_per_K": {"a": {"600 K": -390, "900 K": -259}, "b": {"600 K": -888, "900 K": -608}, "c": {"600 K": -758, "900 K": -528}}, "undoped_conductivity_over_relaxation_time_1e18_per_ohm_m_s": {"600 K": 0.00029, "900 K": 0.013}, "undoped_conductivity_over_relaxation_time_by_axis_1e18_per_ohm_m_s": {"a": {"600 K": 0.00036, "900 K": 0.016}, "b": {"600 K": 0.00023, "900 K": 0.01}, "c": {"600 K": 0.00026, "900 K": 0.012}}, "undoped_carriers_of_each_sign_per_cm3": {"600 K": 1300000000000000.0, "900 K": 6.3e+16}, "fermi_level_below_the_valence_band_top_eV": {"300 K": [-0.11, -0.04, 0.03, 0.22], "600 K": [-0.26, -0.14, -0.01, 0.21], "900 K": [-0.44, -0.26, -0.07, 0.19]}, "conductivity_mass_in_electron_masses": {"300 K": [0.89, 0.89, 0.93, 1.4], "600 K": [1.0, 1.0, 1.1, 1.5], "900 K": [1.2, 1.2, 1.2, 1.6]}, "seebeck_mass_in_electron_masses": {"300 K": [1.5, 1.5, 1.5, 1.0], "600 K": [1.3, 1.3, 1.3, 1.1], "900 K": [1.3, 1.3, 1.3, 1.2]}, "highest_power_factor_over_relaxation_time_1e10_W_per_m_K2_s": {"300 K": 7.8, "600 K": 15, "900 K": 22}, "doping_at_that_power_factor_per_cm3": {"300 K": 1e+20, "600 K": 2e+20, "900 K": 3e+20}, "seebeck_coefficient_at_that_power_factor_microvolt_per_K": {"300 K": 164, "600 K": 172, "900 K": 172}, "gap_of_these_bands_eV": 1.01}, "ground_state": {"method": "r²SCAN+rVV10", "program": "dft", "energy_above_hull_meV_per_atom": 18, "magnetic_order": "none"}, "notes_on_the_results": {"notes": ["The bands are r²SCAN's, corrected by a fit to HSE06's own levels at 36 k-points. Near the edges the fit misses a point that is left out of it by about 3 meV, on average.", "The bands have a gap of 1.01 eV, against a gap of 0.55 eV in r²SCAN with spin–orbit coupling.", "The sums count the calculated bands' states within 1.2 eV of the band edges, with BoltzTraP2's limit on the Fermi function's argument (fd._FD_XMAX) set to 60. For the second set, our script finds the mean squared velocity at each energy in bins of 0.005 meV, on up to eight randomly shifted k-meshes.", "BoltzTraP2 interpolated the bands from 267 k-points that symmetry leaves distinct, and misses further points near the edges by about 1 meV. The crystal's lattice planes lie up to 16.6 Å apart, so each k-point near a band edge was put on a line of 16 across the zone, at right angles to those planes. As a check, the sums were repeated with lines of half as many, and with a Fourier series that is smoother from one line to the next, each time with other random shifts. That changes the given tables of Seebeck coefficients and conductivities by 5% or less, with a coefficient's size taken as at least 86 μV/K and at most 500. Any that it changes by over 5%, or doesn't give, is null, as is an axis's coefficient wherever its conductivity is. So is any mass or power factor that rests on one, or itself changes by over 10%, or whose best doping isn't settled. The values along an axis are null wherever it conducts under 2% as well as the best, since the fit's errors of a few meV can exceed the bands' own dispersion along it.", "The undoped crystal's own electrons and holes change the coefficient by 10 μV/K or more up to 10¹⁸ per cm³ at 900 K, and the second set's often at heavier doping and lower temperature too. Those values hang on the gap, and on giving electrons and holes the same relaxation time.", "The undoped values hang on the gap, and the coefficient above all on the assumption that electrons and holes have the same relaxation time. At 600 and 900 K they hold only for a perfect crystal, since a real one's defects can outnumber so few carriers. At 300 K so few carriers cross the gap that they aren't given.", "The values without an axis are for grains of all orientations side by side. It can conduct under 5% as well along b as it does at best, so the coefficient there is of little use, and a few carriers of the other sign can set it.", "The remaining notes are on the crystal's structure and ground state.", "At its size, the gap in r²SCAN+rVV10 is typically 20 to 40% too narrow, by our tests, and can be under half the real one."]}, "run_times": {"this_property": ["r²SCAN single point, 2 runs (14 atoms): 18 s (24 k-points) and 41 s (100 k-points) on 4 vCPUs (AMD EPYC).", "r²SCAN single point with band energies (14 atoms, 72 k-points, bands at 82 k-points): 26 s on 16 vCPUs (AMD EPYC).", "r²SCAN single point with band energies (14 atoms, 72 k-points, bands at 4 k-points): 35 s on 4 vCPUs (AMD EPYC).", "r²SCAN+SOC single point with band energies, 6 runs (14 atoms, 48 k-points): from 25 s (bands at 10 k-points) to 73 s (bands at 50 k-points) on 16 vCPUs (AMD EPYC), summing to 4.5 min.", "Gaussian-process model of a hybrid's correction to the bands, 3 runs: 1 to 2 s each on 4 vCPUs (AMD EPYC), summing to 4 s.", "HSE06+SOC single point with band energies, 4 runs (14 atoms, 12 k-points, light settings): from 1.8 min (bands at 6 k-points) to 4.2 min (bands at 9 k-points) on 32 vCPUs, summing to 11 min.", "r²SCAN+SOC single point with band energies, 3 runs (14 atoms, 48 k-points): from 69 s (bands at 62 k-points) to 1.9 min (bands at 63 k-points) on 16 vCPUs (Intel Xeon), summing to 4.2 min.", "BoltzTraP2, band interpolation and Boltzmann transport, 3 runs (14 atoms, 16 bands): from 24 s (158 irreducible k-points) to 29 s (267 irreducible k-points) on 4 vCPUs (AMD EPYC), summing to 82 s.", "Together these used 8.4 vCPU-hours."]}}